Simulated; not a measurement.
{"formula": "SrPtIn4", "space_group": "Cmcm", "property": "electric field gradients and quadrupole couplings", "method": {"name": "r²SCAN", "program": "dft", "known_error": "These runs use's own PAW data, which differ from the ground state's."}, "notes": ["The gradients are for atoms at rest. Vzz is the tensor's principal value of largest size. A coupling is the size of eQVzz/h, for the isotope's tabulated quadrupole moment Q (Stone, IAEA, INDC(NDS)-0833, 2021). A site's number counts its element's sites in the structure's order.", "Spin–orbit coupling is left out, which can move the gradients at and beside Pt and In. In our tests it moved some heavy elements' by next to nothing, and Bi's in Bi₂Se₃ by over half.", "We haven't compared a gradient at Pt with measurement, so the known error doesn't cover it."], "caution": "Some of these results are doubtful; see the notes after them.", "values": {"sites": {"Sr": {"Vzz_1e21_V_per_m2": 4.68, "asymmetry": 0.02, "isotope": "87Sr", "quadrupole_coupling_size_MHz": 34.5, "highest_NQR_line_MHz": 5.75}, "Pt": {"Vzz_1e21_V_per_m2": 4.33, "asymmetry": 0.23, "Vzz_axis": "along c"}, "In1": {"Vzz_1e21_V_per_m2": -8.77, "asymmetry": 0.82, "isotope": "115In", "quadrupole_coupling_size_MHz": 164, "highest_NQR_line_MHz": 25.7}, "In2": {"Vzz_1e21_V_per_m2": -17.4, "asymmetry": 0.09, "isotope": "115In", "quadrupole_coupling_size_MHz": 325, "highest_NQR_line_MHz": 54.1}, "In3": {"Vzz_1e21_V_per_m2": 8.37, "asymmetry": 0.87, "isotope": "115In", "quadrupole_coupling_size_MHz": 156, "highest_NQR_line_MHz": 24.3}}}, "structure": {"cell": {"a": 4.573, "b": 17.15, "c": 7.533}, "sites": [["Sr", "4c", 0, 0.3747, 0.25], ["Pt", "4c", 0, 0.7247, 0.25], ["In", "4a", 0, 0, 0], ["In", "4c", 0, 0.5681, 0.25], ["In", "8f", 0, 0.1848, 0.05]], "relaxed_in": "r²SCAN", "starting_structure": "a calculated one from the Materials Project"}, "ground_state": {"method": "r²SCAN", "program": "dft", "energy_above_hull_meV_per_atom": 0, "magnetic_order": "none"}, "notes_on_the_results": {"notes": ["By Löwdin's projections in the DFT code, Pt's d orbitals hold 9.08 electrons, and dxy + dx²−y² − (dxz + dyz)/2 − dz² is −0.01, with z along the axis of Vzz. These counts move charge from anions to cations, so they compare only between sites with like neighbours, and to about 0.03 electron. A positive imbalance makes Vzz more positive, but uneven p orbitals, which aren't counted, often outweigh it.", "The gradient at Pt is what is left of large parts that cancel.", "At Sr, In1, In2 and In3, a coarser mesh of k-points may change the gradient by up to a quarter, or by 0.04 × 10²¹ V/m² where it is small.", "Where the asymmetry is near 1, Vzz's sign and axis say little."]}, "run_times": {"this_property": ["r²SCAN single point with electric field gradients (12 atoms, 756 k-points): 2.2 min on 4 vCPUs (Intel Xeon).", "r²SCAN single point with electric field gradients on a coarser k-mesh as a check (12 atoms, 360 k-points): 64 s on 4 vCPUs (Intel Xeon).", "r²SCAN single point (12 atoms, 360 k-points): 19 s on 16 vCPUs (AMD EPYC).", "Together these used 18 vCPU-minutes."]}}